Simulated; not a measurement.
{"formula": "InH3Br6", "space_group": "R-3", "property": "relaxed structure and formation energy", "method": {"name": "r²SCAN+rVV10", "program": "dft", "known_error": "On molecular and organic crystals with hydrogen in our tests, none with a Hubbard U, it put 14 formation energies 0.1 eV per atom below their measured enthalpies, and made volumes 5% too small, on average. Its competing phases and elements may have used any of our builds. Put on one zero, their energies agreed within 0.13 meV per atom in nine of ten, but about one magnetic run in fifty ended in another state."}, "notes": ["A learned potential took the relaxation's first steps, and DFT finished it. No distortion of lower symmetry was looked for, except any that an order of spins or orbitals brings, so the crystal may be unstable against one.", "The hull is built from a list of measured and predicted phases of these elements, in the same method. Most of those were relaxed by a learned potential and then loosely by DFT, which in a few left the potential's cell as it was.", "The formation energy leaves out zero-point energy, which matters with so much hydrogen.", "A label such as In1 counts that element's sites, in the structure's order.", "The formation energy is relative to fcc In, H₂ molecules and solid Br₂.", "Our list of phases has no other structure of this formula, so none was compared.", "The gap of a halide in r²SCAN+rVV10 is typically 25 to 35% too narrow, by our tests."], "structure": {"cell": {"a": 12.395, "c": 11.588}, "sites": [["In", "3a", 0, 0, 0], ["In", "3b", 0, 0, 0.5], ["H", "18f", 0.0895, 0.1815, 0.2471], ["Br", "18f", 0.0116, 0.1851, 0.3692], ["Br", "18f", 0.0195, 0.8288, 0.1272]], "relaxed_in": "r²SCAN+rVV10", "before_relaxation": {"source": "a calculated one from the Alexandria database", "space_group": "R-3", "cell": {"a": 13.323, "c": 11.782}, "sites": [["In", "3a", 0, 0, 0], ["In", "3b", 0, 0, 0.5], ["H", "18f", 0.0807, 0.1731, 0.2485], ["Br", "18f", 0.0124, 0.1767, 0.372], ["Br", "18f", 0.0296, 0.8451, 0.1267]]}}, "values": {"formation_energy_eV_per_atom": -0.507, "energy_above_hull_meV_per_atom": 54, "cohesive_energy_eV_per_atom": 2.36, "band_gap_eV": 3.24, "gap_is_direct": false, "least_direct_gap_eV": 3.27, "density_g_per_cm3": 3.86, "volume_Å3_per_atom": 25.7, "magnetic_order": "none", "dimensions_of_bonding": 1, "is_polar": false, "nearest_neighbours_Å": {"H–Br": 1.69, "In–Br": 2.69}, "neighbours": {"In1": "6 Br at 2.69 Å [InBr₆ octahedron]", "In2": "6 Br at 2.69 Å [InBr₆ octahedron]", "H": "2 Br at 1.69 and 1.73 Å (175° apart)", "Br1": "1 H at 1.73 Å and 1 In at 2.69 Å", "Br2": "1 H at 1.69 Å and 1 In at 2.69 Å"}, "lowest_mixture_of_other_formulas": [{"formula": "HBr", "space_group": "Cmc2_1", "share_of_atoms": 0.6, "formation_energy_eV_per_atom": -0.264, "structure_is_from": "the Materials Project"}, {"formula": "InBr3", "space_group": "C2/m", "share_of_atoms": 0.4, "formation_energy_eV_per_atom": -1.007, "structure_is_from": "the Materials Project"}], "energy_above_that_mixture_meV_per_atom": 54}, "notes_on_the_results": {"notes": ["The strongest bonds, judged by their lengths, form chains, and the shortest contact between those is H–Br at 3.43 Å. Between atoms other than H it is Br–Br at 3.69 Å.", "No moments survive from a start with parallel spins.", "The band gap is indirect, from a point near k = (0, 1, 0.34) to Γ. The least direct gap lies at Γ. Here k is in the reciprocal axes of the conventional cell."]}, "run_times": {"relaxation_and_ground_state": ["The learned potential PET-MAD, first guess at the structure, which DFT may not use (20 atoms): 20 s on 4 vCPUs (AMD EPYC).", "r²SCAN+rVV10 single point (20 atoms, 3×3×3 k-mesh, spin-polarised): 6 s on 16 vCPUs (Intel Xeon).", "r²SCAN+rVV10 relaxation, 2 runs (20 atoms): 8 s (100 k-points, 2 steps) and 10 s (3×3×3 k-mesh, 7 steps) on 16 vCPUs (Intel Xeon).", "r²SCAN+rVV10 single point with band energies, 3 runs (20 atoms, 3×3×3 k-mesh): from 9 s (bands at 47 k-points) to 29 s (bands at 42 k-points) on 16 vCPUs (Intel Xeon), summing to 54 s.", "Together these used 22 vCPU-minutes."]}}